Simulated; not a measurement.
{"step": "cyclo[CH2CH2CH2CH2CH2CH]* → cyclo[CH2CH2CH2CH2CHCH]* + H*", "face": "Ru(10-11)", "about": "Part of a network of reactions for the thermal atomic layer deposition of Ru on itself. The slab was cut from the crystal at rev-vdW-DF2's lattice (a = 2.711, c = 4.276 Å), and is 6.5 Å thick, with its lowest 50% of atoms held. In rev-vdW-DF2 its surface energy is 10% above that of the lowest face that was tried, (0001). In rev-vdW-DF2's tests of this slab with Cl, CO and an adatom, a finer k-mesh than the energies' moved an energy of adsorption by up to 0.02 eV (1.0%), a wider cell (where the site was the same) by 0.008 eV (0.4%), and more held layers by 0.09 eV (4.8%), where the percentages are of those energies' mean size.", "method": "Plane-wave PAW DFT in our DFT code. rev-vdW-DF2 made the structures and vibrations, from starts that learned potentials proposed, and r²SCAN+rVV10, optB88-vdW and RPBE are single points on those structures. optB88-vdW is close kin to rev-vdW-DF2, so their agreement shows little, and RPBE has no dispersion, so it binds large fragments too weakly. A star marks what is adsorbed. Each fragment is alone in its cell on a clean face, where a film that grows is crowded and rough. Energies are electronic, with no zero-point energy unless they say so. The slab is Ru56, with its lowest 28 atoms held, in a cell of 0.93 nm² by 25 Å, with a dipole correction. Its k-mesh is 2×2 shifted for structures and 3×3 for energies, which are extrapolated from a Gaussian smearing of 0.2 eV. Each energy had a search for lower electronic states. rev-vdW-DF2's also tested for a magnet, and the other methods have spin only where it found one. Wavenumbers are with the slab held still, so by the reduced mass the stretch of a bond to one of its atoms is too low, by up to about half where that atom is much the lighter. Reactants and products are each at their lowest found, and apart, from runs that aren't among those timed here. Atoms count as bonded within 1.22 times the sum of their covalent radii plus 0.1 Å, and hollows of different stacking aren't told apart.", "search": "The learned potential PET-MAD began 18 scans and 40 guesses with the bonds half made, and refined the lowest, which it also tried at 24 other places. Another learned potential climbed from 32 copies of the lowest tops. DFT tried 4 of the lowest paths, and a lower one may exist. Moves between sites and conformers are taken to be faster than the step. One calculator jumped between all these structures, which is the likely cause of any warning on its trajectory's energy.", "known_errors": ["Against 15 barriers of small molecules on Ru, Rh, Ir and NiAl, derived from measurements (three are those of functionals that match molecular beams, one of them RPBE), the mean absolute error was 0.41 eV (46% of the mean size) in rev-vdW-DF2, 0.50 (55%) in r²SCAN+rVV10, 0.35 (39%) in optB88-vdW and 0.16 (18%) in RPBE. On average rev-vdW-DF2 put the 7 from the gas 0.56 eV (77%) too low, the 5 splittings on the surface 0.29 eV (31%) too low and the 3 recombinations 0.28 eV (22%) too high. In rev-vdW-DF2, 29 differences between them of over 0.2 eV (0.87 on average) were 58% off, and 86% had the right sign. So rev-vdW-DF2 missed our pass mark (0.2 eV and 25%, with differences under 50% off and 85% right in sign). RPBE met it. Trends between faces are barely tested. No measured case had a halogen, a precursor or a large ligand, or was on Mo or a silicide.", "A random 162 steps were searched again on PET-MAD alone, about three times as hard and from another seed. In rev-vdW-DF2 its top was over 0.1 eV lower (about 14% of a typical barrier) in 24, and that much higher in 11. Only 10 of the lower ones were converged saddles that lead to the products, and those were at most 0.5 eV lower.", "As a test of the program alone, VASP made r²SCAN+rVV10 single points on the same structures for 1099 steps of smaller fragments without spin. Its barriers differed from our DFT code's by a mean 0.004 eV (0.6% of their mean size), and by at most 0.03."], "outcome": "The top is a saddle that was converged on DFT's forces, with a negative curvature along its mode. DFT relaxations from its two sides gave the structures before and after it. Those could stop at 0.05 eV/Å, so either may be a shelf and no true minimum.", "top_above_the_reactants_eV": {"rev-vdW-DF2": 0.29, "r²SCAN+rVV10": 0.3, "optB88-vdW": 0.35, "RPBE": 0.21, "range": "0.14 eV, 49% of their mean size (0.06 eV without RPBE)"}, "reaction_energy_eV": {"rev-vdW-DF2": -0.56, "r²SCAN+rVV10": -0.61, "optB88-vdW": -0.48, "RPBE": -0.61, "range": "0.13 eV, 23% of their mean size (0.13 eV without RPBE)", "signs": "agree"}, "rates": {"about": "By transition-state theory, at kT/h over the highest in free energy of the top and the two sides, with no tunnelling, diffusion or count of equivalent paths. Where two fragments meet, a constant is per site, and is to be multiplied by both coverages. The adsorbate's atoms vibrate harmonically on a rigid slab, with imaginary modes and those under 50 cm⁻¹ raised to that, which understates the entropy of what is loosely bound.", "°C": [200, 300, 400], "forward": {"rev-vdW-DF2_zero_point_change_to_the_top_eV": -0.11, "rev-vdW-DF2_prefactor_over_the_top_at_300_°C_per_s": "1.7e+13", "log10_rate_constant_per_s": {"rev-vdW-DF2": [11.2, 11.7, 12.0], "r²SCAN+rVV10": [11.1, 11.5, 11.8], "optB88-vdW": [10.6, 11.2, 11.5], "RPBE": [12.1, 12.3, 12.5], "range": [1.5, 1.1, 1.0], "range_without_RPBE": [0.6, 0.5, 0.5]}}, "backward": {"rev-vdW-DF2_zero_point_change_to_the_top_eV": 0.01, "rev-vdW-DF2_prefactor_over_the_top_at_300_°C_per_s": "1.3e+13", "log10_rate_constant_per_s": {"rev-vdW-DF2": [3.8, 5.5, 6.7], "r²SCAN+rVV10": [3.1, 4.9, 6.2], "optB88-vdW": [4.1, 5.7, 6.9], "RPBE": [4.2, 5.8, 6.9], "range": [1.1, 0.9, 0.7], "range_without_RPBE": [1.0, 0.8, 0.7]}}}, "in_rev-vdW-DF2": {"apart": {"cyclo[CH2CH2CH2CH2CH2CH]*": "C to 2 Ru; H to 1 Ru (×2)", "cyclo[CH2CH2CH2CH2CHCH]*": "C to 2 Ru (×2); H to 1 Ru (×2)", "H*": "H to 3 Ru"}, "along_the_path": {"before": {"eV_against_the_top_on_the_structures_mesh": -0.07, "parting_C3–H4_Å": 1.2, "bonded": "C to 2 Ru; H to 1 Ru (×3); C to 1 Ru"}, "top": {"eV_against_the_top_on_the_structures_mesh": 0.0, "parting_C3–H4_Å": 1.47, "bonded": "C to 2 Ru; H to 1 Ru (×2); C to 1 Ru"}, "after": {"eV_against_the_top_on_the_structures_mesh": -0.53, "parting_C3–H4_Å": 2.62, "bonded": "C to 2 Ru; H to 1 Ru; C to 1 Ru; H to 2 Ru"}}, "at_the_top": {"bonds_to_the_slab_Å": {"C1–Ru(s)": [2.16, 2.47], "H2–Ru(s)": [1.99], "C3–Ru(s)": [2.28], "H4–Ru(s)": [1.74]}, "own_bonds_Å": {"C1–H2": 1.15, "C1–C3": 1.47, "C3–C6": 1.53, "C6–C9": 1.53, "C9–C12": 1.53, "C1–C15": 1.52, "C12–C15": 1.52}, "bader_charge_e": -0.18, "bader_charges_e": {"C1": -0.19, "C3": -0.08, "C6": 0.05, "C9": 0.05, "C12": 0.04, "C15": 0.03}, "work_function_eV": {"clean": 5.2, "with_it": 4.02}, "d_band_centre_of_the_bonded_atoms_when_clean_eV": -1.37, "largest_move_of_a_slab_atom_Å": 0.16, "wavenumbers_cm-1": "714i 46 58 95 119 167 189 313 344 433 446 476 605 650 775 777 854 863 873 948 1011 1038 1045 1081 1086 1133 1141 1193 1208 1240 1252 1286 1306 1315 1322 1327 1413 1419 1423 1438 1613 2413 2535 2847 2875 2900 2913 2968 2969 2974 2992", "structure_Å": "C1 0.00 0.00 1.92; H2 0.42 1.07 1.96; C3 1.02 -0.96 2.35; H4 1.72 -1.61 1.23; H5 1.98 -0.49 2.60; C6 0.64 -2.13 3.26; H7 0.45 -3.03 2.65; H8 1.50 -2.38 3.90; C9 -0.61 -1.84 4.09; H10 -0.38 -1.06 4.85; H11 -0.90 -2.74 4.64; C12 -1.75 -1.36 3.19; H13 -1.94 -2.12 2.41; H14 -2.68 -1.25 3.76; C15 -1.39 -0.03 2.54; H16 -1.46 0.79 3.28; H17 -2.21 0.24 1.80; Ru(s) 0.42 1.54 0.03; Ru(s) 0.43 -1.17 0.15"}}, "run_times": ["a search for a fragment's poses with the learned potential PET-MAD (73 atoms): 396 s on 16 vCPUs (Intel Xeon).", "a search for a step's saddles with the learned potential PET-MAD (73 atoms): 529 s on 16 vCPUs (AMD EPYC).", "rev-vdW-DF2 search for a saddle and its ends in our DFT code, with the learned potential PET-MAD choosing the steps, 2 runs (73 atoms): 298 to 944 s each on 16 vCPUs (AMD EPYC, Intel Xeon).", "rev-vdW-DF2 relaxation of a slab in our DFT code (56 atoms): 27 s on 16 vCPUs (AMD EPYC).", "rev-vdW-DF2 single point on a slab in our DFT code, with a search for lower electronic states, 3 runs (56 to 73 atoms): 19 to 386 s each on 16 vCPUs (AMD EPYC).", "r²SCAN+rVV10 single point on a slab in our DFT code, with a search for lower electronic states, 2 runs (56 to 73 atoms): 107 to 144 s each on 16 vCPUs (AMD EPYC).", "optB88-vdW single point on a slab in our DFT code, with a search for lower electronic states, 2 runs (56 to 73 atoms): 43 to 68 s each on 16 vCPUs (AMD EPYC, Intel Xeon).", "RPBE single point on a slab in our DFT code, with a search for lower electronic states, 2 runs (56 to 73 atoms): 29 to 40 s each on 16 vCPUs (AMD EPYC).", "searches for saddles and their ends with a learned potential, and not DFT (73 atoms): 14 s on one shared H100.", "rev-vdW-DF2 force constants of an adsorbate by finite differences in our DFT code, 3 runs (73 atoms): 324 to 754 s each on 16 vCPUs (AMD EPYC, Intel Xeon)."]}